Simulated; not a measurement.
{"formula": "Tl3La2ScS6", "space_group": "C2/m", "property": "spin–orbit splittings at the band edges", "method": {"name": "r²SCAN with spin–orbit coupling", "program": "dft", "known_error": "In our tests on 11 semiconductors with no atom heavier than tellurium, r²SCAN's split-off energies were typically 5% under the measured ones (in Carrier and Wei, arXiv:cond-mat/0403409), while its gaps are usually too narrow, and its spin splittings have had only one test against measurement (Sakano et al., arXiv:1205.3005)."}, "notes": ["The bands, and so the gap, were made self-consistent with spin–orbit coupling, with no atom moved.", "The crystal has an inversion, which with time reversal keeps every level twofold, so no band's spins are split.", "Coordinates of k are in the reciprocal axes of the conventional cell.", "The remaining notes are on the crystal's structure and ground state.", "The gap in r²SCAN+rVV10 is typically 20 to 30% too narrow, by our tests."], "structure": {"cell": {"a": 7.111, "b": 12.267, "c": 7.735, "beta": 107.66}, "sites": [["Tl", "2a", 0, 0, 0], ["Tl", "4g", 0, 0.3309, 0], ["La", "4h", 0, 0.1665, 0.5], ["Sc", "2d", 0, 0.5, 0.5], ["S", "4i", 0.2613, 0, 0.7079], ["S", "8j", 0.22, 0.3468, 0.6991]], "relaxed_in": "r²SCAN+rVV10", "starting_structure": "a calculated one from the Alexandria database"}, "values": {"r²SCAN_gap_without_the_coupling_eV": 1.73, "r²SCAN_gap_with_the_coupling_eV": 1.69, "valence_top_at": "zone-boundary point k = (0, 0, 0.5)", "conduction_bottom_at": "near k = (0.65, 0, −0.5)", "valence_spin_splitting_meV": 0, "valence_spin_splitting_coefficient_α_eV_Å": 0, "conduction_spin_splitting_meV": 0, "conduction_spin_splitting_coefficient_α_eV_Å": 0}, "ground_state": {"method": "r²SCAN+rVV10", "program": "dft", "energy_above_hull_meV_per_atom": 32, "magnetic_order": "none"}, "notes_on_the_results": {"notes": ["Without the coupling, neither edge is a threefold level that lies clear of the other bands, so no split-off energy is given."]}, "run_times": {"this_property": ["r²SCAN single point, 2 runs (12 atoms): 13 s (30 k-points) and 33 s (135 k-points) on 4 vCPUs (Intel Xeon).", "r²SCAN single point with band energies (12 atoms, 30 k-points, bands at 77 k-points): 6 s on 16 vCPUs (AMD EPYC).", "r²SCAN single point with band energies (12 atoms, 30 k-points, bands at 26 k-points): 20 s on 4 vCPUs (Intel Xeon).", "r²SCAN+SOC single point with band energies (12 atoms, 30 k-points, with a search for the band edges over many further k-points): 31 s on 16 vCPUs (Intel Xeon).", "Together these used 14 vCPU-minutes."]}}